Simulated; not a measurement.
{"formula": "Cs2LuScS4", "space_group": "P-3m1", "property": "refractive index and optical absorption", "method": {"name": "r²SCAN+rVV10 by independent particles, moved to HSE06's gap, without excitons, local fields, phonons or spin–orbit coupling", "program": "dft", "known_error": "In our tests on 54 crystals with direct gaps over 1.2 eV, it missed the refractive index measured below the gap by 3% on average, while Abbe numbers were about a quarter too high, and absorption near the edge was often only half the measured."}, "notes": ["The onsets share the error of HSE06's gap. In our tests on 150 semiconductors to which it gave 1 to 4 eV, HSE06 missed the measured gap by 0.3 eV on average, and was up to about 1 eV too narrow in ionic ones.", "The remaining notes are on the crystal's structure and ground state.", "The gap in r²SCAN+rVV10 is typically 20 to 30% too narrow, by our tests."], "values": {"refractive_index_at_long_wavelengths": 2.23, "electronic_permittivity": 4.98, "refractive_index_at_589_nm": 2.34, "refractive_index_at_589_nm_by_polarisation": {"across c": 2.36, "along c": 2.28}, "birefringence_at_long_wavelengths": 0.062, "birefringence_at_589_nm": 0.081, "abbe_number": 15, "onset_of_direct_absorption_at_1_per_μm_eV": 3.76, "onset_above_band_gap_eV": 0.96, "onset_of_direct_absorption_at_10_per_μm_eV": 3.82, "direct_absorption_at_589_nm_per_μm": 0, "efficiency_of_an_ideal_solar_cell_0.5_μm_thick_by_direct_absorption_percent": 0.3}, "structure": {"cell": {"a": 3.914, "c": 15.891}, "sites": [["Cs", "2d", "1/3", "2/3", 0.253], ["Lu", "1a", 0, 0, 0], ["Sc", "1b", 0, 0, 0.5], ["S", "2d", "1/3", "2/3", 0.5857], ["S", "2d", "1/3", "2/3", 0.9081]], "relaxed_in": "r²SCAN+rVV10", "starting_structure": "a calculated one from the Open Quantum Materials Database"}, "ground_state": {"method": "r²SCAN+rVV10", "program": "dft", "energy_above_hull_meV_per_atom": 4, "magnetic_order": "none"}, "notes_on_the_results": {"notes": ["Every transition is moved up by 0.86 eV, which makes the least direct gap 3.71 eV, as in HSE06. The band gap in HSE06 is 2.80 eV, and without phonons nothing is absorbed between the two.", "The transition across r²SCAN+rVV10's least direct gap, at Γ, is forbidden or nearly so: its Kane energy 2|p|²/m is under 0.01 eV. The first transition at that point whose mean Kane energy is 1 eV or more lies 0.08 eV higher.", "The polarisations' onsets lie close together: their spread, from where one reaches 1 per μm to where all do, is 0.02 eV.", "Up to 11 eV, the mean ε₂, smoothed by 0.1 eV, has peaks of 4.8 at 4.7 eV, 5.8 at 5.8 eV and 6.3 at 8.0 eV.", "Sunlight (AM1.5G) offers 3.1 mA/cm² above the band gap of 2.80 eV, of which a film 500 nm thick on a mirror, with no reflection at its front, absorbs 0.1 by direct transitions. With only the radiative loss of a perfect absorber with that gap, a film's efficiency would be 0.3%. With so indirect a gap a real film also absorbs with a phonon's help, as silicon does, and could be far more efficient."]}, "run_times": {"this_property": ["HSE06 single point with band energies (8 atoms, 72 k-points, bands at 2 k-points): 19 s on 16 vCPUs (AMD EPYC).", "r²SCAN+rVV10 single point with independent-particle optics (8 atoms, 98 k-points, 88 bands, k·p interpolation between the k-points): 29 s on 4 vCPUs (AMD EPYC).", "r²SCAN+rVV10 single point with independent-particle optics (8 atoms, 98 k-points, 1 k-point for the optics, 28 empty bands): 15 s on 4 vCPUs (AMD EPYC).", "Together these used 8.0 vCPU-minutes."]}}